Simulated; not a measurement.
{"fragment": "cyclo[C(CH3)(SiCl2)CHCHCHCH]", "formula": "SiC6H7Cl2", "face": "ScSi(010)", "about": "Part of a network of reactions for the thermal atomic layer deposition of ScSi on itself. The slab was cut from the crystal at rev-vdW-DF2's lattice (a = 3.975, b = 9.870, c = 3.658 Å), and is 7.6 Å thick, with its lowest 50% of atoms held and Sc and Si outermost. In rev-vdW-DF2 it had the lowest surface energy of 26 endings of 9 low-index faces that aren't polar, each in its smallest cell, at chemical potentials midway between those of the film's equilibria with its two neighbouring solids. In rev-vdW-DF2's tests of this slab with Cl, CO and an adatom, a finer k-mesh than the energies' moved an energy of adsorption by up to 0.01 eV (0.6%), a wider cell (where the site was the same) by 0.007 eV (0.3%), and more held layers by 0.02 eV (1.1%), where the percentages are of those energies' mean size. Its low work function can bring the program's warning of density in the vacuum, but 7.5 Å more vacuum moved the energies of HN(CH₃)₂, CH₃ and Br by at most 0.001 eV (0.1% of their binding).", "method": "Plane-wave PAW DFT. rev-vdW-DF2 made the structures and vibrations, from starts that learned potentials proposed, and r²SCAN+rVV10, optB88-vdW and RPBE are single points on those structures. optB88-vdW is close kin to rev-vdW-DF2, so their agreement shows little, and RPBE has no dispersion, so it binds large fragments too weakly. A star marks what is adsorbed. Each fragment is alone in its cell on a clean face, where a film that grows is crowded and rough. Energies are electronic, with no zero-point energy unless they say so. The slab is Sc32Si32, with its lowest 32 atoms held, in a cell of 1.16 nm² by 27.5 Å, with a dipole correction. Its k-mesh is 2×2 shifted for structures and 3×3 for energies, which are extrapolated from a Gaussian smearing of 0.2 eV. Each energy had a search for lower electronic states. rev-vdW-DF2's also tested for a magnet, and the other methods have spin only where it found one. Free molecules and solids were relaxed in rev-vdW-DF2 too, in cells and meshes of their own, and each method has one cutoff for them and the slab. Atoms count as bonded within 1.22 times the sum of their covalent radii plus 0.1 Å, and hollows of different stacking aren't told apart. Wavenumbers are with the slab held still, so by the reduced mass the stretch of a bond to one of its atoms is too low, by up to about half where that atom is much the lighter.", "search": "The learned potential PET-MAD relaxed 112 starts, which were made by docking it at random sites. It then tried 96 changes to the lowest. Another learned potential relaxed 144 more starts. DFT relaxed 5 of the proposed structures.", "known_errors": ["Against 9 binding energies of H, O and small molecules on Ru, Rh and Ir, derived from measurements, the mean absolute error was 0.33 eV (29% of the mean size) in rev-vdW-DF2, 0.49 (43%) in r²SCAN+rVV10, 0.33 (29%) in optB88-vdW and 0.29 (25%) in RPBE. In rev-vdW-DF2, all of them were too strong. RPBE's error is mostly that of NH₃ and two alkanes, which it binds too weakly or not at all. In rev-vdW-DF2, 7 differences between them of over 0.2 eV (0.61 on average) were 25% off, and 100% had the right sign. So rev-vdW-DF2 missed our pass mark (0.2 eV and 25%, with differences under 50% off and 85% right in sign). Trends between faces are barely tested. No measured case had a halogen, a precursor or a large ligand, or was on Mo or a compound.", "A random 75 early fragments were searched again, about three times as hard and from another seed. In rev-vdW-DF2 that found a state over 0.1 eV lower (3% of a mean formation energy) in 6 of them, by at most 0.8 eV. The larger ones among them had had about 50 to 65 starts on PET-MAD, where later ones have 112."], "first_starts_that_became_something_else_on_PET-MAD": {"cyclo[C(CH3)(Si)CHCHCHCH]* + 2 Cl*": 57, "cyclo[C(CH3)CH(SiCl2)CHCHCH]*": 14, "[CH3][C]12[CH][CH][CH][CH]1[Si]2[Cl]* + Cl*": 11, "cyclo[C(CH3)CH(Si)CHCHCH]* + 2 Cl*": 4, "others": 5}, "formation_energy_eV": {"reaction": "6 CH4(g) + SiH4(g) + 2 HCl(g) → cyclo[C(CH3)(SiCl2)CHCHCHCH]* + 11.5 H2(g)", "rev-vdW-DF2": 2.47, "r²SCAN+rVV10": 3.28, "optB88-vdW": 2.24, "RPBE": 5.08, "range": "2.84 eV, 87% of their mean size (1.04 eV without RPBE)", "signs": "agree"}, "in_rev-vdW-DF2": {"bonded": "Si to 2 Sc; Cl to 1 Sc; C to 1 Sc (×2)", "bonds_to_the_slab_Å": {"Si6–Sc(s)": [2.73, 3.29], "Cl7–Sc(s)": [2.56], "C11–Sc(s)": [2.67], "C13–Sc(s)": [2.6]}, "own_bonds_Å": {"C1–C5": 1.56, "C5–Si6": 1.97, "Si6–Cl7": 2.31, "Si6–Cl8": 2.17, "C5–C9": 1.5, "C9–C11": 1.37, "C11–C13": 1.46, "C5–C15": 1.5, "C13–C15": 1.38}, "bader_charge_e": -1.07, "bader_charges_e": {"C1": 0.03, "C5": -0.54, "Si6": 1.3, "Cl7": -0.74, "Cl8": -0.75, "C9": -0.13, "C11": -0.15, "C13": -0.17, "C15": -0.1}, "work_function_eV": {"clean": 2.93, "with_it": 3.55}, "d_band_centre_of_the_bonded_atoms_when_clean_eV": 1.38, "largest_move_of_a_slab_atom_Å": 0.12, "wavenumbers_cm-1": "38 52 56 58 81 108 125 146 174 193 203 232 256 290 308 344 405 412 552 574 690 717 793 794 837 852 860 941 971 996 1044 1046 1100 1148 1246 1335 1354 1415 1436 1440 1474 2938 3006 3009 3041 3055 3099 3110", "poses_and_their_eV_above_it_on_the_structures_mesh": [["Si to 2 Sc; Cl to 1 Sc; C to 1 Sc (×2)", 0.0], ["Si to 1 Sc; Cl to 2 Sc; Cl to 1 Sc", 0.26]], "structure_Å": "C1 0.00 0.00 4.78; H2 -0.05 -1.07 5.04; H3 -0.86 0.52 5.24; H4 0.93 0.41 5.19; C5 -0.06 0.19 3.23; Si6 1.44 -0.73 2.36; Cl7 0.56 -2.84 2.66; Cl8 2.96 -0.83 3.90; C9 -0.03 1.65 2.90; H10 0.81 2.31 3.14; C11 -1.28 2.06 2.50; H12 -1.61 3.09 2.34; C13 -2.16 0.90 2.44; H14 -3.25 0.95 2.28; C15 -1.44 -0.22 2.79; H16 -1.83 -1.23 2.94; Sc(s) 2.76 -0.18 0.04; Sc(s) 0.32 -2.86 0.11; Sc(s) -0.18 2.49 0.11; Sc(s) -2.58 -0.13 0.09"}, "doubts": ["Some of these results are doubtful; see the notes after them."], "notes_on_the_results": {"doubts": ["In DFT 2 of its 5 starts didn't stay whole, and the lowest of those became [CH3][C]12[CH][CH][CH][CH]1[Si]2[Cl]* + Cl*, so this minimum may be a high and short-lived one, whose energy is no guide to how strongly the face binds it."]}, "run_times": ["a search for a fragment's poses with the learned potential PET-MAD (80 atoms): 1,009 s on 16 vCPUs (Intel Xeon).", "relaxations with a learned potential, and not DFT (80 atoms): 34 s on one shared H100.", "rev-vdW-DF2 relaxation of a slab, 6 runs (64 to 80 atoms): 66 to 1,222 s each on 16 vCPUs (Intel Xeon).", "rev-vdW-DF2 single point on a slab, with a search for lower electronic states, 3 runs (64 to 80 atoms): 44 to 457 s each on 16 vCPUs (AMD EPYC, Intel Xeon).", "r²SCAN+rVV10 single point on a slab, with a search for lower electronic states, 2 runs (64 to 80 atoms): 309 to 427 s each on 16 vCPUs (Intel Xeon).", "optB88-vdW single point on a slab, with a search for lower electronic states, 2 runs (64 to 80 atoms): 57 to 141 s each on 16 vCPUs (Intel Xeon).", "RPBE single point on a slab, with a search for lower electronic states, 2 runs (64 to 80 atoms): 38 to 213 s each on 16 vCPUs (AMD EPYC, Intel Xeon).", "rev-vdW-DF2 force constants of an adsorbate by finite differences in the DFT code, 3 runs (80 atoms): 485 to 1,408 s each on 16 vCPUs (AMD EPYC, Intel Xeon)."]}